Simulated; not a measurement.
{"material": "amorphous SiO₂/largely crystalline HfO₂ with an oxide layer of 75% Mg and 25% Sr", "family": "dipole layers between amorphous silica and largely crystalline hafnia", "design": {"dopant": "Sr", "codopant": "Mg", "share": 75}, "added_cations_1e14_per_cm2": {"Mg": 5.44, "Sr": 1.81}, "method": "Learned potentials made this structure. NEP89 quenched the two films, and PET-MAD relaxed them, and then, with every mass set to 25 u, melted the middle of the stack at 5000 K, held it at 3200 K for 4.5 ps, cooled it to 1400 K in 9 ps and then to 100 K, and relaxed it. r²SCAN at 500 eV (PAW, Γ point, dipole correction) then relaxed it for up to 12 steps, towards 0.12 eV/Å. Atoms tagged 0 stayed where the potentials put them, and those tagged 2 moved as one body. The undoped stacks' and crystalline oxides' values were calculated beforehand in the DFT code, with the same PAW files. A threshold shift is the vacuum step of a blank, which is the same stack with a layer of HfO₂, less this stack's.", "check_against_measurements": "This method missed its check: for six elements, differences between mean shifts were 0.32 V off, where 0.25 was allowed and predicting no change gives 0.44. That supports a large change's direction, and not its size. The other quantities are unchecked. Measured with Sr alone, in other stacks: the most negative of five caps of unknown dose (Kirsch et al., Applied Physics Letters, 2008), whose shifts were 0.25 to 0.6 V in size (Sivasubramani et al., VLSI Symposium 2007).", "limits": "There is no silicon channel, gate metal or fixed charge, and the layer was put at the interface by hand. The potentials have no explicit long-range electrostatics. PET-MAD's energies favour large dipoles more than r²SCAN's do, so it probably exaggerates differences between layers. The slab's free faces can set its gap. The melt's height is fixed by an assumed volume for each oxide, which the added thickness mostly repeats.", "note": "This is one small glass. Its step scatters from glass to glass by 0.6 to 1.2 V, depending on the layer, so only the mean of many is a prediction. A state's shares are as the DFT code divides it among the atoms, and another division would give other shares.", "zero_of_the_shifts": "The blank only adds HfO₂ to HfO₂, which should shift nothing, yet its vacuum step lies 0.26 ± 0.05 V from that of the stack with no layer, for an unknown cause. So the zero of these shifts is unsure by about that much, and those from the blank were mostly more negative than the measured ones.", "threshold_shift_of_all_cells_V": {"mean": -0.595, "standard_error": 0.08, "cells": 128, "mean_from_the_stack_with_no_layer": -0.33}, "r2SCAN": {"vacuum_step_hafnia_less_silica_eV": -1.487, "slab_gap_eV": 3.881, "highest_filled_state_shares": {"O": 0.93, "Si": 0.0, "Hf": 0.0, "Mg": 0.03, "Sr": 0.04}, "lowest_empty_state_shares": {"O": 0.44, "Si": 0.0, "Hf": 0.51, "Mg": 0.05, "Sr": 0.0}, "threshold_shift_V": -0.371, "largest_force_left_eV_per_angstrom": 0.655, "dopants": {"Mg": {"effective_coordination_number": 3.99, "oxygen_bond_angstrom": 2.047, "share_of_its_oxygens_on_Si": 0.32, "share_of_its_oxygens_on_Hf": 0.73}, "Sr": {"effective_coordination_number": 5.74, "oxygen_bond_angstrom": 2.601, "share_of_its_oxygens_on_Si": 0.45, "share_of_its_oxygens_on_Hf": 0.73}}, "Si_O_Si_bridges": 44, "oxygens_on_one_Si": 9, "O_O_bonds": 0}, "structure_from_the_learned_potentials": {"cell_angstrom": [10.5, 10.5, 29.0], "elements": "O O Si O Si O O O O O Si Si O O O O O O O Si O O Si O O O O O Si O O O O Si O Si O Si O O Si O O O Si O O O Si O Si Si Si Si Si O O O O O O O O O Si Si Si Si O Si O Si Hf O O O Hf Hf O O O O O O Hf Hf O O O O O O O O O O O O O O O Hf Hf O O Hf Hf O O Hf Hf O O O Hf O O Hf Hf Hf O Hf O O O O O Hf O O Hf Hf O Hf O O O O Hf Hf O O Hf Hf O O O Mg O O Mg Mg Mg O Sr Mg O Sr Mg O", "tags": "0001001101111000001110110011010100000101011001001011111111001111100000001122122121212221211112212222221121111222212211221121211222112111121211121111111111111111", "positions_angstrom": [[3.497, 2.172, 6.589], [4.709, 10.22, 8.916], [0.591, 2.062, 8.951], [7.463, 2.573, 9.634], [2.102, 1.363, 6.599], [1.678, 7.81, 5.491], [0.818, 2.102, 10.545], [2.859, 3.43, 11.632], [9.574, 1.588, 8.607], [8.654, 0.436, 10.78], [6.822, 3.971, 10.069], [8.195, 6.025, 11.876], [5.422, 3.772, 10.853], [1.025, 2.388, 5.934], [9.637, 4.157, 6.682], [4.038, 8.484, 6.143], [7.383, 0.137, 8.558], [5.687, 0.768, 6.749], [4.68, 8.002, 11.201], [4.13, 4.441, 11.525], [9.507, 6.528, 10.905], [10.448, 8.305, 9.224], [4.568, 1.016, 9.917], [7.856, 4.622, 11.116], [1.365, 6.654, 7.872], [8.922, 6.267, 8.303], [8.087, 8.449, 9.894], [2.269, 7.812, 10.199], [2.509, 8.99, 6.249], [9.531, 8.883, 12.177], [2.26, 10.498, 5.724], [3.135, 1.016, 10.683], [4.19, 7.248, 8.52], [8.236, 1.189, 9.426], [9.948, 6.637, 5.956], [6.011, 10.142, 7.89], [7.526, 5.428, 6.262], [3.84, 7.195, 10.122], [5.747, 3.474, 6.664], [4.881, 9.678, 13.06], [4.978, 2.168, 7.204], [6.855, 6.916, 11.678], [8.58, 5.99, 13.421], [4.911, 2.234, 8.847], [9.001, 5.64, 6.811], [6.928, 9.428, 11.994], [5.216, 6.1, 6.624], [1.629, 1.094, 8.148], [0.67, 1.539, 14.37], [0.963, 3.523, 8.311], [5.889, 8.173, 12.335], [9.165, 7.325, 9.499], [5.693, 0.56, 12.679], [2.119, 1.999, 11.505], [8.378, 9.404, 11.234], [3.656, 5.672, 10.594], [4.521, 4.84, 13.037], [0.485, 3.027, 14.964], [6.573, 4.87, 8.717], [2.074, 9.091, 7.802], [7.044, 1.122, 13.432], [5.664, 0.987, 11.096], [9.735, 0.792, 14.082], [4.513, 1.585, 13.384], [8.158, 0.636, 14.554], [6.244, 4.941, 7.11], [4.938, 7.596, 7.152], [1.471, 7.997, 8.797], [6.199, 8.6, 7.424], [1.042, 6.544, 6.273], [1.518, 5.007, 5.989], [0.704, 3.779, 6.709], [9.838, 9.107, 19.359], [5.117, 2.087, 16.105], [6.363, 6.47, 21.693], [9.863, 3.947, 21.504], [4.6, 6.191, 17.909], [8.113, 5.355, 21.986], [8.109, 9.234, 23.439], [8.213, 3.034, 18.397], [6.363, 3.946, 21.502], [9.48, 8.278, 17.562], [2.863, 6.47, 21.695], [8.152, 10.387, 19.83], [4.612, 5.356, 21.985], [1.111, 0.108, 21.971], [8.116, 6.795, 23.506], [3.324, 7.619, 18.474], [9.862, 1.227, 21.685], [4.699, 4.952, 19.803], [8.281, 7.829, 19.739], [8.024, 1.608, 15.838], [1.017, 8.001, 19.41], [4.61, 9.235, 23.443], [4.613, 6.794, 23.509], [0.943, 0.03, 19.666], [6.36, 9.198, 21.49], [4.611, 3.981, 23.455], [9.863, 6.473, 21.684], [4.61, 1.539, 23.5], [9.863, 9.201, 21.488], [6.363, 7.945, 23.076], [6.907, 2.935, 16.718], [4.707, 10.088, 19.701], [2.863, 9.196, 21.489], [6.123, 8.586, 15.711], [9.88, 4.003, 19.19], [2.916, 0.212, 17.932], [4.553, 9.923, 15.782], [1.112, 5.355, 21.984], [9.863, 7.943, 23.071], [1.113, 3.982, 23.456], [1.112, 1.539, 23.502], [6.464, 4.088, 15.054], [2.863, 7.944, 23.076], [2.862, 1.222, 21.684], [8.108, 5.113, 19.864], [4.827, 0.56, 17.498], [9.863, 2.689, 23.084], [6.362, 2.688, 23.082], [1.169, 6.122, 16.071], [1.47, 4.228, 16.31], [8.111, 3.981, 23.458], [0.817, 2.972, 17.969], [2.861, 3.946, 21.5], [6.17, 7.301, 18.617], [4.836, 6.982, 16.134], [4.611, 0.106, 21.97], [1.108, 6.794, 23.506], [6.362, 1.222, 21.688], [6.482, 3.858, 19.442], [8.183, 6.695, 18.029], [8.112, 1.539, 23.504], [2.661, 9.254, 19.374], [1.063, 5.084, 19.863], [9.809, 5.445, 17.863], [3.1, 4.01, 15.202], [1.111, 9.234, 23.442], [4.723, 3.283, 14.439], [8.112, 0.109, 21.97], [1.453, 7.812, 13.461], [5.756, 2.211, 18.489], [6.606, 9.097, 19.444], [2.862, 2.688, 23.08], [1.601, 0.698, 15.434], [1.63, 1.443, 12.968], [6.386, 9.771, 17.526], [0.645, 7.935, 11.792], [2.889, 4.945, 17.756], [5.861, 7.544, 13.865], [2.799, 4.231, 19.551], [3.376, 0.077, 14.338], [1.304, 1.126, 17.462], [6.377, 4.844, 17.672], [9.906, 7.826, 14.821], [1.3, 6.485, 18.21], [7.56, 7.053, 16.113], [3.128, 6.588, 14.4], [6.975, 5.93, 14.572], [7.779, 9.6, 14.923]]}, "structure_after_r2SCAN": {"cell_angstrom": [10.5, 10.5, 29.0], "elements": "O O Si O Si O O O O O Si Si O O O O O O O Si O O Si O O O O O Si O O O O Si O Si O Si O O Si O O O Si O O O Si O Si Si Si Si Si O O O O O O O O O Si Si Si Si O Si O Si Hf O O O Hf Hf O O O O O O Hf Hf O O O O O O O O O O O O O O O Hf Hf O O Hf Hf O O Hf Hf O O O Hf O O Hf Hf Hf O Hf O O O O O Hf O O Hf Hf O Hf O O O O Hf Hf O O Hf Hf O O O Mg O O Mg Mg Mg O Sr Mg O Sr Mg O", "tags": "0001001101111000001110110011010100000101011001001011111111001111100000001122122121212221211112212222221121111222212211221121211222112111121211121111111111111111", "positions_angstrom": [[3.497, 2.172, 6.589], [4.709, 10.22, 8.916], [0.591, 2.062, 8.951], [7.442, 2.56, 9.609], [2.102, 1.363, 6.599], [1.678, 7.81, 5.491], [0.822, 2.086, 10.539], [2.835, 3.424, 11.632], [9.574, 1.588, 8.607], [8.687, 0.434, 10.769], [6.798, 3.95, 10.059], [8.205, 5.965, 11.839], [5.369, 3.767, 10.799], [1.025, 2.388, 5.934], [9.637, 4.157, 6.682], [4.038, 8.484, 6.143], [7.383, 0.137, 8.558], [5.687, 0.768, 6.749], [4.762, 7.971, 11.134], [4.1, 4.44, 11.497], [9.461, 6.428, 10.854], [10.448, 8.305, 9.224], [4.587, 1.013, 9.911], [7.806, 4.536, 11.158], [1.365, 6.654, 7.872], [8.922, 6.267, 8.303], [8.117, 8.444, 9.887], [2.307, 7.89, 10.199], [2.509, 8.99, 6.249], [9.713, 8.888, 12.079], [2.26, 10.498, 5.724], [3.15, 1.002, 10.675], [4.19, 7.248, 8.52], [8.236, 1.189, 9.426], [9.948, 6.637, 5.956], [6.011, 10.142, 7.89], [7.526, 5.428, 6.262], [3.857, 7.194, 10.11], [5.747, 3.474, 6.664], [4.919, 9.599, 12.918], [4.978, 2.168, 7.204], [6.876, 6.873, 11.65], [8.607, 5.935, 13.38], [4.911, 2.234, 8.847], [9.001, 5.64, 6.811], [7.054, 9.383, 12.011], [5.216, 6.1, 6.624], [1.629, 1.094, 8.148], [0.642, 1.437, 14.299], [0.963, 3.523, 8.311], [5.955, 8.174, 12.297], [9.185, 7.3, 9.517], [5.683, 0.515, 12.638], [2.126, 1.98, 11.493], [8.472, 9.386, 11.207], [3.583, 5.691, 10.609], [4.515, 4.832, 13.003], [0.436, 2.95, 14.83], [6.573, 4.87, 8.717], [2.074, 9.091, 7.802], [7.018, 1.05, 13.43], [5.715, 0.95, 11.056], [9.723, 0.684, 13.939], [4.466, 1.492, 13.282], [8.176, 0.519, 14.475], [6.244, 4.941, 7.11], [4.938, 7.596, 7.152], [1.471, 7.997, 8.797], [6.199, 8.6, 7.424], [1.042, 6.544, 6.273], [1.518, 5.007, 5.989], [0.704, 3.779, 6.709], [9.967, 8.946, 19.138], [5.203, 1.962, 15.914], [6.482, 6.338, 21.466], [9.982, 3.816, 21.276], [4.685, 6.065, 17.725], [8.232, 5.223, 21.758], [8.228, 9.102, 23.211], [8.307, 2.91, 18.241], [6.482, 3.814, 21.274], [9.713, 8.027, 17.365], [2.982, 6.338, 21.467], [8.3, 10.262, 19.611], [4.731, 5.224, 21.758], [1.23, -0.024, 21.743], [8.235, 6.663, 23.278], [3.456, 7.58, 18.172], [9.981, 1.095, 21.458], [4.799, 4.855, 19.568], [8.353, 7.701, 19.478], [8.122, 1.476, 15.775], [1.17, 7.889, 19.274], [4.729, 9.103, 23.215], [4.732, 6.663, 23.281], [1.017, -0.076, 19.376], [6.479, 9.066, 21.262], [4.73, 3.849, 23.227], [9.982, 6.341, 21.456], [4.729, 1.408, 23.272], [9.982, 9.069, 21.26], [6.482, 7.813, 22.848], [6.973, 2.845, 16.514], [4.82, 9.965, 19.5], [2.982, 9.064, 21.261], [6.239, 8.404, 15.732], [10.0, 3.855, 18.995], [3.02, 0.16, 17.768], [4.599, 9.681, 15.678], [1.23, 5.224, 21.756], [9.982, 7.811, 22.843], [1.232, 3.85, 23.228], [1.231, 1.407, 23.274], [6.471, 3.96, 14.888], [2.982, 7.812, 22.848], [2.981, 1.09, 21.456], [8.245, 5.029, 19.638], [4.909, 0.468, 17.276], [9.982, 2.557, 22.856], [6.481, 2.556, 22.854], [1.228, 6.085, 15.734], [1.397, 4.18, 16.127], [8.23, 3.849, 23.23], [0.962, 2.874, 17.853], [2.98, 3.814, 21.272], [6.266, 7.345, 18.163], [4.992, 6.64, 15.894], [4.73, -0.026, 21.742], [1.227, 6.662, 23.278], [6.481, 1.091, 21.46], [6.611, 3.736, 19.234], [8.31, 6.496, 17.82], [8.231, 1.407, 23.276], [2.794, 9.161, 19.146], [1.147, 4.994, 19.66], [9.956, 5.214, 17.56], [3.058, 3.82, 15.11], [1.23, 9.102, 23.214], [4.69, 3.171, 14.317], [8.231, -0.023, 21.742], [1.958, 8.52, 13.515], [5.807, 2.155, 18.289], [6.733, 9.031, 19.206], [2.981, 2.556, 22.852], [1.511, 0.604, 15.399], [1.61, 1.356, 12.908], [6.555, 9.819, 17.341], [1.079, 8.582, 11.856], [2.898, 4.954, 17.554], [5.923, 7.548, 13.821], [2.853, 4.091, 19.297], [3.25, -0.374, 14.178], [1.342, 0.996, 17.399], [6.555, 4.786, 17.503], [9.918, 7.782, 14.73], [1.417, 6.435, 17.987], [7.732, 6.914, 15.931], [3.202, 6.61, 14.306], [6.928, 5.828, 14.452], [7.835, 9.477, 14.854]]}, "run_times": ["melt and quench of 2 cells with the learned potential PET-MAD, 64 runs (160 atoms): 2,382 to 5,599 s each on 4 vCPUs (AMD EPYC, Intel Xeon).", "r²SCAN relaxation, 128 runs (160 atoms): 110 to 929 s each on 16 vCPUs (AMD EPYC, Intel Xeon).", "HSE06 single point, 4 runs (160 atoms): 426 to 671 s each on 16 vCPUs (AMD EPYC)."]}